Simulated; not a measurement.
{"material": "amorphous La₀.₈Mg₀.₂O₁.₄ on 4H-SiC", "family": "amorphous insulators on GaN and silicon carbide", "design": {"channel": "4H-SiC", "host": "La", "guest": "Mg", "share": 0.2, "nitrogen": 0}, "what": "one cell of amorphous La₀.₈Mg₀.₂O₁.₄", "formula": "La32Mg8O56", "method": "Quenched from the melt with the learned potential PET-MAD, which also gave the vibrations, and relaxed with its cell in r²SCAN (our DFT code). The gap with vibrations is from one snapshot, so its difference from the gap at rest is noisy. A gap is at Γ. It passes over one filled level for every 20 anions, and up to as many empty ones that are spread over fewer than ten atoms. The optical permittivity is from r²SCAN in VASP.", "check_against_measurements": {"summary": "Barriers for holes were compared with 18 photoemission values from three groups, mostly of simple oxides on GaN. A change of insulator within one group's values was 0.63 eV off, against 1.03 eV for predicting no change, but among the metal oxides alone it was hardly better than predicting no change. Barriers for electrons failed the same check (1.6 eV off, no better than no change), and oxynitrides, the interface's own dipole and the other properties are unchecked.", "properties": {"barrier for holes": {"bar": "missed, with an error in a change of 0.63 eV, where 0.5 was allowed and predicting no change gives 1.03", "least_change_taken_as_resolved": "0.65 eV"}}, "failed": {"barrier for electrons": "an error in a change of 1.63 eV, against a bar of 0.50 and 1.60 for predicting no change"}}, "known_limit": "Against 12 measured cases on GaN and SiC, ten of this method's conduction edges were within about 0.8 eV, as often high as low. MgO's was about 3 eV too low, and that of an oxide of Al and Ti 1.5 eV too high. So a change in the barrier for electrons between insulators was no better than predicting none.", "caveats": ["By our own rule, a cell is partly crystallised if its cations' strongest Bragg peak is over half a perfect crystal's. Glassy ones have 0.15 to 0.4 of it, and some lie between.", "The hybrid's gaps of these glasses can miss those of real films by about 2 eV either way. Silica's is 9.9 eV against a measured 8.9 (Afanas'ev and Stesmans, 2000), and MgO's barriers on GaN are 2.3 eV for holes and 0.1 for electrons, against a measured 1.2 and 2.8 (Supardan and colleagues, 2019)."], "quench_ps": 14.1, "partly_crystallised": false, "density_g_cm3": 5.692, "optical_permittivity_zz": 4.084, "gap_ev": {"r2scan": 3.692, "hse06": 4.664, "dielectric_dependent_pbe0": 5.352, "dielectric_dependent_pbe0_with_vibrations": 5.082}, "cations": {"La": {"anions_around": 6.25, "median_bond_angstrom": 2.462}, "Mg": {"anions_around": 4.25, "median_bond_angstrom": 1.999}}, "largest_force_left_ev_angstrom": 0.041, "structure_from_learned_potential": {"lattice_angstrom": [[11.732, 0.0, 0.0], [0.0, 11.732, 0.0], [0.0, 0.0, 11.732]], "sites_fractional": [["La", 0.2933, 0.5043, 0.6166], ["O", 0.8789, 0.7709, 0.9416], ["O", 0.2505, 0.4198, 0.9292], ["Mg", 0.5307, 0.4901, 0.108], ["La", 0.0693, 0.8998, 0.9431], ["La", 0.7451, 0.1198, 0.3178], ["La", 0.2629, 0.2782, 0.0793], ["La", 0.2035, 0.1658, 0.7099], ["O", 0.4677, 0.8994, 0.7773], ["O", 0.1924, 0.0385, 0.0597], ["O", 0.5389, 0.9841, 0.0433], ["La", 0.2346, 0.8953, 0.2113], ["O", 0.6876, 0.9276, 0.2469], ["Mg", 0.9844, 0.6446, 0.9807], ["O", 0.3168, 0.804, 0.9712], ["La", 0.85, 0.3807, 0.077], ["La", 0.5046, 0.7305, 0.9007], ["O", 0.5607, 0.8088, 0.507], ["La", 0.7442, 0.8995, 0.0529], ["Mg", 0.7679, 0.2937, 0.5267], ["O", 0.6539, 0.7285, 0.029], ["O", 0.5804, 0.1489, 0.2187], ["Mg", 0.5302, 0.9885, 0.2116], ["O", 0.0871, 0.7939, 0.1044], ["Mg", 0.7615, 0.6458, 0.9342], ["La", 0.477, 0.7105, 0.3322], ["O", 0.3663, 0.3418, 0.451], ["O", 0.9754, 0.7996, 0.4338], ["La", 0.3624, 0.9971, 0.9363], ["La", 0.0128, 0.3445, 0.4669], ["La", 0.2519, 0.1607, 0.3932], ["O", 0.1209, 0.2801, 0.3053], ["Mg", 0.0669, 0.4121, 0.2051], ["O", 0.3507, 0.1982, 0.2304], ["La", 0.6066, 0.192, 0.0241], ["La", 0.8312, 0.8327, 0.7451], ["O", 0.1953, 0.6784, 0.5966], ["La", 0.7549, 0.425, 0.754], ["O", 0.0253, 0.5495, 0.1096], ["O", 0.4867, 0.1516, 0.861], ["La", 0.7539, 0.4921, 0.3372], ["O", 0.4062, 0.6094, 0.4841], ["O", 0.0945, 0.4596, 0.6518], ["O", 0.2336, 0.4452, 0.1713], ["O", 0.7519, 0.2316, 0.6772], ["La", 0.444, 0.934, 0.5802], ["La", 0.0024, 0.6471, 0.5702], ["O", 0.6727, 0.4175, 0.1607], ["O", 0.1098, 0.1681, 0.5419], ["O", 0.2698, 0.6947, 0.2514], ["O", 0.834, 0.4423, 0.5414], ["O", 0.7973, 0.7149, 0.5955], ["La", 0.8712, 0.1414, 0.8387], ["O", 0.8912, 0.0159, 0.682], ["La", 0.9911, 0.0009, 0.4979], ["La", 0.2781, 0.5087, 0.3466], ["O", 0.9393, 0.0215, 0.9978], ["O", 0.4432, 0.5718, 0.9961], ["O", 0.7243, 0.9887, 0.8649], ["O", 0.2109, 0.9767, 0.797], ["O", 0.1253, 0.6397, 0.8915], ["O", 0.6678, 0.6321, 0.7984], ["O", 0.334, 0.3239, 0.712], ["O", 0.3895, 0.611, 0.7557], ["O", 0.4646, 0.5192, 0.2554], ["La", 0.7578, 0.799, 0.4092], ["O", 0.877, 0.522, 0.9096], ["La", 0.2477, 0.6121, 0.052], ["La", 0.0175, 0.6848, 0.264], ["La", 0.0164, 0.1294, 0.1585], ["O", 0.5893, 0.0553, 0.6275], ["La", 0.4982, 0.2493, 0.6043], ["O", 0.82, 0.1754, 0.1397], ["O", 0.6393, 0.6222, 0.4174], ["O", 0.4108, 0.9134, 0.3007], ["La", 0.4352, 0.4185, 0.8601], ["O", 0.353, 0.1088, 0.5682], ["O", 0.6337, 0.2718, 0.4349], ["La", 0.0748, 0.4293, 0.848], ["O", 0.1117, 0.0156, 0.3181], ["O", 0.8288, 0.6621, 0.2745], ["O", 0.7516, 0.2988, 0.9136], ["Mg", 0.7538, 0.0761, 0.6017], ["O", 0.7957, 0.9849, 0.4667], ["O", 0.8797, 0.1936, 0.4563], ["La", 0.2199, 0.7615, 0.7623], ["O", 0.4688, 0.3357, 0.0507], ["O", 0.0478, 0.2994, 0.068], ["La", 0.4981, 0.3153, 0.2904], ["O", 0.0193, 0.7906, 0.7232], ["O", 0.0427, 0.2391, 0.8057], ["Mg", 0.581, 0.0281, 0.7934], ["O", 0.9111, 0.3929, 0.2722], ["O", 0.5695, 0.4242, 0.6897], ["La", 0.5851, 0.6288, 0.6043], ["O", 0.0815, 0.5356, 0.3916]]}, "structure_after_r2scan": {"lattice_angstrom": [[11.811, -0.15, -0.344], [-0.15, 11.324, 0.378], [-0.344, 0.378, 12.099]], "sites_fractional": [["La", 0.3059, 0.5269, 0.6033], ["O", 0.8876, 0.7452, 0.9533], ["O", 0.2325, 0.3476, 0.8903], ["Mg", 0.5702, 0.5225, 0.1009], ["La", 0.0671, 0.8853, 0.9247], ["La", 0.7787, 0.1875, 0.3267], ["La", 0.2526, 0.2677, 0.0791], ["La", 0.1822, 0.2001, 0.7303], ["O", 0.434, 0.8783, 0.7497], ["O", 0.1904, 0.0537, 0.0377], ["O", 0.4536, 0.005, 0.0892], ["La", 0.2836, 0.9329, 0.191], ["O", 0.6448, 0.8655, 0.2312], ["Mg", 0.0089, 0.6514, 0.0367], ["O", 0.3304, 0.8022, 0.9489], ["La", 0.8532, 0.3453, 0.0744], ["La", 0.5201, 0.7216, 0.8701], ["O", 0.5872, 0.7953, 0.4879], ["La", 0.7596, 0.8468, 0.0756], ["Mg", 0.7557, 0.3241, 0.5476], ["O", 0.6764, 0.6578, 0.0546], ["O", 0.6023, 0.1491, 0.2329], ["Mg", 0.538, 0.9928, 0.2376], ["O", 0.0995, 0.7915, 0.1025], ["Mg", 0.7807, 0.6124, 0.945], ["La", 0.5028, 0.7177, 0.3154], ["O", 0.3881, 0.3343, 0.4318], ["O", 0.9815, 0.8405, 0.4555], ["La", 0.3562, 0.0026, 0.9146], ["La", 0.0074, 0.3657, 0.4923], ["La", 0.2445, 0.1761, 0.4044], ["O", 0.1488, 0.365, 0.3674], ["Mg", 0.061, 0.4032, 0.2214], ["O", 0.3384, 0.1917, 0.2409], ["La", 0.5908, 0.1702, 0.0327], ["La", 0.8136, 0.8122, 0.7612], ["O", 0.2051, 0.7098, 0.5841], ["La", 0.7325, 0.4159, 0.7734], ["O", 0.9599, 0.5259, 0.1376], ["O", 0.4993, 0.1271, 0.8486], ["La", 0.8226, 0.5487, 0.2726], ["O", 0.4291, 0.6016, 0.4693], ["O", 0.0985, 0.476, 0.6494], ["O", 0.2132, 0.457, 0.1556], ["O", 0.717, 0.232, 0.6829], ["La", 0.4459, 0.9159, 0.5395], ["La", 0.9924, 0.6632, 0.579], ["O", 0.6897, 0.4074, 0.1617], ["O", 0.1063, 0.1783, 0.5517], ["O", 0.2948, 0.7113, 0.2418], ["O", 0.8127, 0.4721, 0.5973], ["O", 0.8034, 0.7335, 0.5911], ["La", 0.8495, 0.1398, 0.8318], ["O", 0.8506, 0.0094, 0.6903], ["La", 0.9795, 0.0119, 0.5513], ["La", 0.2986, 0.5024, 0.3299], ["O", 0.9224, 0.9965, 0.9699], ["O", 0.4559, 0.5612, 0.9795], ["O", 0.665, 0.8978, 0.8773], ["O", 0.1881, 0.9943, 0.7919], ["O", 0.1268, 0.6324, 0.9247], ["O", 0.6859, 0.634, 0.8022], ["O", 0.3323, 0.3236, 0.6864], ["O", 0.3619, 0.6058, 0.7632], ["O", 0.4648, 0.5231, 0.2245], ["La", 0.7717, 0.8263, 0.3989], ["O", 0.8766, 0.4822, 0.909], ["La", 0.2852, 0.6305, 0.0585], ["La", 0.0626, 0.7666, 0.3013], ["La", 0.0099, 0.0713, 0.1374], ["O", 0.5853, 0.0358, 0.6157], ["La", 0.4938, 0.2428, 0.5985], ["O", 0.8276, 0.1394, 0.1451], ["O", 0.6835, 0.6192, 0.378], ["O", 0.4245, 0.9219, 0.3349], ["La", 0.4209, 0.4038, 0.8537], ["O", 0.3569, 0.096, 0.5459], ["O", 0.6371, 0.2775, 0.4423], ["La", 0.0653, 0.4533, 0.8399], ["O", 0.13, 0.9923, 0.2888], ["O", 0.876, 0.7716, 0.2322], ["O", 0.7339, 0.2693, 0.9263], ["Mg", 0.7373, 0.0912, 0.5829], ["O", 0.7961, 0.0152, 0.4488], ["O", 0.8707, 0.2161, 0.5141], ["La", 0.2333, 0.7739, 0.7532], ["O", 0.4564, 0.3057, 0.0346], ["O", 0.0475, 0.2698, 0.1161], ["La", 0.5094, 0.3134, 0.2833], ["O", 0.0174, 0.7991, 0.7324], ["O", 0.0037, 0.2549, 0.8], ["Mg", 0.5658, 0.9981, 0.7725], ["O", 0.9066, 0.3557, 0.3038], ["O", 0.5507, 0.4344, 0.6888], ["La", 0.6357, 0.605, 0.5635], ["O", 0.9952, 0.5887, 0.3984]]}, "run_times": ["r²SCAN and HSE06 on the channel's crystal in our DFT code (8 atoms): 8 s on 16 vCPUs (Intel Xeon).", "melt, quench and vibrations of the glass with PET-MAD, 6 runs (96 atoms): 672 to 782 s each on 4 vCPUs (Intel Xeon).", "r²SCAN relaxation of the glass in our DFT code, 6 runs (96 atoms): 94 to 1,003 s each on 16 vCPUs (AMD EPYC).", "levels of the glass in our DFT code, once with HSE06 and twice with dielectric-dependent PBE0, 6 runs (96 atoms): 298 to 543 s each on 16 vCPUs (AMD EPYC, Intel Xeon).", "melt and quench of the insulator on the channel with PET-MAD, 10 runs (264 atoms): 1,046 to 1,795 s each on 16 vCPUs (AMD EPYC).", "r²SCAN relaxation of the stack in our DFT code, 10 runs (360 atoms): 270 to 713 s each on 16 vCPUs (AMD EPYC, Intel Xeon)."]}